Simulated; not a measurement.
{"formula": "Yb2ScSbO6", "space_group": "P2_1/c", "property": "optical response and colour of a metal", "method": {"name": "r²SCAN", "program": "dft", "known_error": "In our tests on 21 metals, its reflectance near 633 nm missed the measured one by 4 percentage points in the median, but by 19 to 28 in copper, TiN and AuAl₂, and in an earlier test by 38 in VN."}, "notes": ["The spectrum is that of independent particles, without local fields or spin–orbit coupling. The free electrons' damping isn't calculated, but taken as 0.1 eV. The transitions between bands are smeared by 0.1 eV, and their lifetimes, which would smooth peaks and dips, are left out.", "A reflectance is a flat surface's at normal incidence, and the colour is that of its mirror reflection in daylight. They and ε are means over polarisations. The film is free-standing and has that mean ε, and the sunlight is AM1.5G. The sphere is far smaller than the wavelength, and a value for a range is a mean over photon energy. The dip is the lowest clear local minimum from 390 to 750 nm, and its place is only rough.", "Correlation, which makes the electrons of a narrow f band heavier, is left out, so the real plasma energies are probably lower. r²SCAN misplaces the f levels of Yb, so the transitions from or to them are unreliable.", "The lowest plasmon is taken as the first energy at which ε₁ rises through zero with an ε₂ under 2, or under 5 if that zero is sharp. The strongest peak of energy loss can lie far higher.", "The remaining notes are on the crystal's structure and ground state.", "r²SCAN binds trivalent Yb too weakly, by about 0.6 eV for each Yb atom beyond its usual error, and divalent YbCl₂ by 0.4, in our tests against measurement."], "caution": "The crystal's structure or ground state is in some doubt; see the notes after the results.", "structure": {"cell": {"a": 5.499, "b": 5.703, "c": 9.616, "beta": 124.7}, "sites": [["Yb", "4e", 0.2331, 0.0561, 0.75], ["Sc", "2a", 0, 0, 0], ["Sb", "2d", 0.5, 0, 0.5], ["O", "4e", 0.1494, 0.1958, 0.4443], ["O", "4e", 0.2493, 0.708, 0.4411], ["O", "4e", 0.3656, 0.039, 0.2566]], "relaxed_in": "r²SCAN", "starting_structure": "a guess, made by putting other elements into another crystal's structure, and relaxing or resizing it with learned potentials"}, "values": {"unscreened_plasma_energy_of_free_electrons_eV": 0.46, "least_unscreened_plasma_energy_over_polarisations_eV": 0.39, "polarisation_of_plasmon_and_onset": "in the direction in which the crystal conducts best", "lowest_plasmon_eV": 1.03, "interband_onset_eV": null, "width_of_clear_window_above_plasmon_eV": 0.0, "reflectance_percent": {"450 nm": 11, "550 nm": 3, "633 nm": 21, "650 nm": 24}, "permittivity_at_633_nm": {"ε1": 0.93, "ε2": 3.5}, "dip_in_reflectance": {"wavelength_nm": 560, "reflectance_percent": 3}, "interband_ε2": {"0.5 eV": 19, "0.75 eV": 8.6, "1 eV": 1.8, "1.25 eV": 0.22, "1.5 eV": 1.5, "2 eV": 2.8, "3 eV": 0.16, "5 eV": 1.4}, "colour_CIELAB": {"L*": 33, "a*": 31, "b*": -11, "C*": 33}, "sunlight_absorbed_by_an_opaque_piece_percent": 81, "daylight_through_a_10_nm_film_percent": 91, "width_of_hyperbolic_range_eV": 0.0, "absorption_of_a_small_sphere_in_water_um2_per_um3": {"400 to 700 nm": 6.1, "700 to 1350 nm": 5.6}, "mean_interband_ε2_from_800_to_2500_nm": 4.9}, "ground_state": {"method": "r²SCAN", "program": "dft", "energy_above_hull_meV_per_atom": 168, "magnetic_order": "none"}, "notes_on_the_results": {"notes": ["The free electrons' plasma energy is 0.46 eV (0.5 nearly perpendicular to the ab plane, 0.5 along b and 0.4 at 4° from a). The plasmon is given for light polarised in the direction in which the crystal conducts best. With the transitions between bands, the lowest plasmon lies at 1.03 eV, where that polarisation's ε₁ rises through zero and ε₂, with the free electrons' part, is 1.4.", "Up to 8 eV, the mean ε₂ of the transitions between bands has 5 peaks, of which the lowest in energy and the most prominent are 20 at 0.4 eV, 5.9 at 1.8 eV, 3.3 at 5.4 eV and 4.4 at 6.6 eV. For light polarised in the direction in which the crystal conducts best, the ε₂ of the transitions between bands is already over 1 at 0.3 eV, the lowest energy that is looked at, so no onset is given. But it falls under 1 higher up. Counting only energies below 5 eV, it stays there longest from 2.17 eV, and that stretch ends at 3.25 eV. It is over 1 at the plasmon, so no clear window, in which it would stay under 1, opens there.", "Between 0.5 and 5 eV, a small sphere of it in water absorbs with its most prominent peak at 1.97 eV, where its cross-section for each volume is 23 μm² per μm³ and ε is 0.75 + 3.3i for the polarisation that absorbs most. The sphere's plasmon needs ε₁ near −3.5 and a small ε₂.", "From 0.56 eV to 0.61 eV, ε₁ is negative for one polarisation and positive for another. But to count as hyperbolic it has to be larger in size than ε₂ in both, and no such range is 0.05 eV wide. Within that stretch it comes nearest at 0.58 eV, where ε is −1.0 + 16i nearly perpendicular to the ab plane and 1.3 + 16i at 7° from a.", "The remaining notes are on the crystal's structure and ground state.", "r²SCAN puts ytterbium's filled 4f states too high, which often closes a gap. In that functional the crystal's electrons nearly fill whole bands, so the real one may well be a semiconductor.", "Spin–orbit coupling takes the ground state's density of states at the Fermi level from 0.44 to 0.94 per eV per atom. So large a change may come from a sharp peak, and is then unreliable."]}, "run_times": {"this_property": ["r²SCAN single point with independent-particle optics (20 atoms, 240 k-points, 60-point k-mesh for the optics, 220 bands, k·p interpolation between the k-points): 66 s on 16 vCPUs (Intel Xeon)."]}}